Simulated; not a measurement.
{"material": "amorphous SiO₂/largely crystalline HfO₂ with an oxide layer of 50% Al and 50% Bi", "family": "dipole layers between amorphous silica and largely crystalline hafnia", "design": {"dopant": "Bi", "codopant": "Al", "share": 50}, "added_cations_1e14_per_cm2": {"Al": 3.63, "Bi": 3.63}, "method": "Learned potentials made this structure. NEP89 quenched the two films, and PET-MAD relaxed them, and then, with every mass set to 25 u, melted the middle of the stack at 5000 K, held it at 3200 K for 4.5 ps, cooled it to 1400 K in 9 ps and then to 100 K, and relaxed it. r²SCAN at 500 eV (PAW, Γ point, dipole correction) then relaxed it for up to 12 steps, towards 0.12 eV/Å. Atoms tagged 0 stayed where the potentials put them, and those tagged 2 moved as one body. The undoped stacks' and crystalline oxides' values were calculated beforehand in the DFT code, with the same PAW files. A threshold shift is the vacuum step of a blank, which is the same stack with a layer of HfO₂, less this stack's.", "check_against_measurements": "This method missed its check: for six elements, differences between mean shifts were 0.32 V off, where 0.25 was allowed and predicting no change gives 0.44. That supports a large change's direction, and not its size. The other quantities are unchecked. Measured with Al alone, in other stacks: +40 mV for each 10¹⁴/cm² (Suarez-Segovia et al., IEEE Electron Device Letters), and +0.12 V for 0.56 nm of its oxide (Zheng et al., IEEE Transactions on Electron Devices, 2022). No measured shift was compared for Bi.", "limits": "There is no silicon channel, gate metal or fixed charge, and the layer was put at the interface by hand. The potentials have no explicit long-range electrostatics. PET-MAD's energies favour large dipoles more than r²SCAN's do, so it probably exaggerates differences between layers. The slab's free faces can set its gap. The melt's height is fixed by an assumed volume for each oxide, which the added thickness mostly repeats.", "note": "This is one small glass. Its step scatters from glass to glass by 0.6 to 1.2 V, depending on the layer, so only the mean of many is a prediction. A state's shares are as the DFT code divides it among the atoms, and another division would give other shares.", "zero_of_the_shifts": "The blank only adds HfO₂ to HfO₂, which should shift nothing, yet its vacuum step lies 0.26 ± 0.05 V from that of the stack with no layer, for an unknown cause. So the zero of these shifts is unsure by about that much, and those from the blank were mostly more negative than the measured ones.", "threshold_shift_of_all_cells_V": {"mean": -0.333, "standard_error": 0.073, "cells": 126, "mean_from_the_stack_with_no_layer": -0.07}, "r2SCAN": {"vacuum_step_hafnia_less_silica_eV": -1.071, "slab_gap_eV": 3.343, "highest_filled_state_shares": {"Si": 0.0, "O": 0.95, "Hf": 0.05, "Bi": 0.0, "Al": 0.0}, "lowest_empty_state_shares": {"Si": 0.01, "O": 0.46, "Hf": 0.07, "Bi": 0.46, "Al": 0.01}, "threshold_shift_V": -0.09, "largest_force_left_eV_per_angstrom": 0.115, "dopants": {"Al": {"effective_coordination_number": 4.17, "oxygen_bond_angstrom": 1.791, "share_of_its_oxygens_on_Si": 0.25, "share_of_its_oxygens_on_Hf": 0.75}, "Bi": {"effective_coordination_number": 4.01, "oxygen_bond_angstrom": 2.241, "share_of_its_oxygens_on_Si": 0.47, "share_of_its_oxygens_on_Hf": 0.8}}, "Si_O_Si_bridges": 41, "oxygens_on_one_Si": 14, "O_O_bonds": 0}, "structure_from_the_learned_potentials": {"cell_angstrom": [10.5, 10.5, 29.0], "elements": "Si Si O O Si O Si O Si Si O O O O O O Si O O Si O O Si O O O O O Si O O O O Si O O Si Si O O Si O Si Si O O Si Si O O O O O O Si O O O O O O O Si O O Si O Si Si O O Si O O O O O O Hf O Hf O O O Hf O O O O O O O Hf O O Hf O O O Hf O Hf Hf Hf Hf O Hf O Hf Hf O Hf O O O O O Hf O O Hf Hf O O Hf Hf O O O O O O O O O Hf Hf O O O Hf O Hf Hf Bi O O O Bi O Al O Al O Al Bi Al O O O O O O Bi", "tags": "01010000111000011101111001001111111001100001110001010110001110011110111022211112211121111122122211112122122121122121211221212111121112221121111211111111111111111111", "positions_angstrom": [[4.026, 0.804, 6.019], [0.325, 1.309, 15.913], [7.85, 9.579, 5.172], [8.072, 5.938, 9.837], [6.425, 9.243, 5.93], [7.815, 1.216, 8.386], [9.622, 6.257, 5.848], [5.628, 2.714, 8.666], [5.098, 8.026, 10.709], [2.681, 2.564, 10.45], [10.222, 4.531, 9.626], [0.784, 2.546, 5.328], [5.471, 4.987, 5.379], [0.204, 5.222, 5.147], [9.85, 6.064, 7.466], [6.153, 7.672, 9.535], [6.944, 2.12, 9.368], [1.917, 9.956, 9.486], [6.724, 6.075, 7.44], [6.681, 6.23, 9.051], [8.649, 4.048, 11.854], [3.476, 3.902, 9.993], [8.733, 4.52, 10.272], [9.876, 7.841, 5.501], [8.093, 5.905, 5.338], [5.698, 7.702, 12.181], [2.8, 4.302, 5.267], [1.184, 4.244, 7.34], [7.15, 7.896, 12.935], [6.437, 1.262, 10.643], [1.62, 6.158, 9.115], [1.974, 2.003, 9.115], [7.818, 2.296, 13.835], [4.704, 4.023, 8.951], [5.64, 5.139, 9.611], [3.598, 0.368, 7.552], [8.024, 10.09, 8.296], [2.26, 6.574, 10.567], [3.805, 7.098, 10.43], [4.524, 2.376, 5.862], [1.084, 0.961, 5.631], [5.212, 10.276, 5.546], [9.383, 9.387, 5.742], [8.889, 9.985, 11.226], [0.86, 6.591, 14.773], [4.888, 9.634, 10.743], [1.238, 4.073, 5.728], [2.177, 0.593, 8.341], [4.113, 4.438, 7.52], [3.344, 2.035, 14.204], [6.049, 7.687, 5.532], [2.456, 10.176, 12.141], [2.629, 0.649, 5.15], [8.312, 9.544, 9.777], [4.918, 2.304, 13.769], [6.734, 9.429, 7.532], [9.28, 9.691, 7.348], [1.032, 0.646, 7.218], [7.892, 3.368, 9.572], [3.849, 1.514, 10.759], [7.942, 6.514, 12.732], [10.432, 10.447, 5.049], [4.257, 4.004, 5.962], [0.059, 3.883, 13.613], [0.776, 2.827, 16.294], [1.516, 9.492, 11.014], [1.535, 7.892, 11.108], [0.467, 5.274, 8.36], [5.08, 0.65, 11.259], [8.003, 9.169, 12.332], [10.459, 9.698, 11.371], [6.55, 6.152, 5.845], [5.513, 9.87, 23.139], [7.978, 8.451, 21.796], [2.963, 9.994, 23.252], [3.804, 0.972, 17.885], [3.548, 6.636, 16.109], [0.206, 1.308, 21.233], [2.514, 6.864, 17.768], [10.486, 10.021, 23.295], [9.814, 1.447, 22.942], [5.438, 8.291, 21.046], [0.287, 8.33, 21.314], [10.01, 0.443, 17.037], [9.581, 4.784, 22.809], [2.349, 4.628, 14.383], [1.883, 0.605, 15.983], [9.813, 2.669, 18.987], [6.891, 1.517, 17.766], [0.254, 4.786, 21.152], [3.074, 6.651, 23.18], [8.002, 4.599, 21.625], [5.432, 1.616, 19.137], [0.578, 3.11, 23.088], [8.447, 6.477, 23.27], [6.734, 10.055, 21.569], [6.162, 10.119, 19.478], [6.687, 3.166, 19.691], [5.415, 5.135, 21.141], [2.968, 10.46, 14.065], [5.542, 1.395, 21.333], [5.367, 8.183, 18.998], [4.217, 8.333, 22.69], [1.907, 3.106, 21.563], [9.503, 2.226, 12.918], [2.73, 8.36, 21.276], [1.619, 10.057, 21.646], [5.589, 2.294, 15.278], [4.269, 1.147, 22.943], [8.024, 10.062, 17.753], [9.152, 5.793, 15.931], [9.64, 8.126, 22.847], [0.387, 6.537, 23.151], [6.317, 8.646, 17.252], [2.808, 4.898, 21.335], [10.36, 1.1, 14.375], [5.795, 1.837, 23.951], [5.542, 4.882, 19.121], [8.495, 2.859, 16.257], [8.665, 3.057, 23.651], [6.943, 6.425, 21.752], [0.584, 4.532, 19.089], [8.053, 0.967, 22.221], [1.804, 3.091, 19.55], [4.337, 5.034, 22.844], [8.164, 6.432, 17.544], [1.299, 8.397, 17.091], [1.216, 10.474, 19.431], [4.293, 6.399, 18.737], [3.494, 3.111, 23.013], [8.775, 0.101, 19.481], [9.161, 5.107, 18.588], [1.488, 6.359, 19.496], [5.566, 6.863, 23.126], [2.747, 1.242, 21.421], [1.701, 6.561, 21.582], [8.102, 3.258, 18.139], [6.872, 6.718, 19.446], [6.026, 4.39, 23.631], [4.447, 3.359, 18.443], [2.232, 10.1, 17.814], [7.359, 0.031, 15.735], [0.341, 4.745, 15.475], [6.855, 2.904, 22.711], [7.293, 4.64, 13.527], [3.49, 8.735, 18.439], [4.465, 9.689, 15.043], [1.366, 5.166, 17.243], [2.944, 6.753, 14.158], [1.692, 2.798, 11.704], [7.296, 1.796, 15.513], [5.13, 0.866, 12.898], [6.087, 9.264, 15.538], [8.908, 8.28, 17.542], [10.241, 1.029, 19.506], [10.484, 8.397, 15.362], [1.657, 4.176, 12.799], [2.051, 5.526, 11.774], [8.912, 1.083, 11.455], [5.348, 3.63, 12.954], [1.78, 8.917, 14.411], [6.821, 8.093, 14.497], [6.785, 4.868, 17.512], [3.301, 2.724, 16.583]]}, "structure_after_r2SCAN": {"cell_angstrom": [10.5, 10.5, 29.0], "elements": "Si Si O O Si O Si O Si Si O O O O O O Si O O Si O O Si O O O O O Si O O O O Si O O Si Si O O Si O Si Si O O Si Si O O O O O O Si O O O O O O O Si O O Si O Si Si O O Si O O O O O O Hf O Hf O O O Hf O O O O O O O Hf O O Hf O O O Hf O Hf Hf Hf Hf O Hf O Hf Hf O Hf O O O O O Hf O O Hf Hf O O Hf Hf O O O O O O O O O Hf Hf O O O Hf O Hf Hf Bi O O O Bi O Al O Al O Al Bi Al O O O O O O Bi", "tags": "01010000111000011101111001001111111001100001110001010110001110011110111022211112211121111122122211112122122121122121211221212111121112221121111211111111111111111111", "positions_angstrom": [[4.026, 0.804, 6.019], [0.505, 1.493, 15.729], [7.85, 9.579, 5.172], [8.11, 5.976, 9.774], [6.425, 9.243, 5.93], [7.815, 1.216, 8.386], [9.622, 6.257, 5.848], [5.628, 2.714, 8.666], [5.114, 8.138, 10.635], [2.698, 2.599, 10.424], [10.263, 4.54, 9.636], [0.784, 2.546, 5.328], [5.471, 4.987, 5.379], [0.204, 5.222, 5.147], [9.85, 6.064, 7.466], [6.194, 7.699, 9.524], [6.98, 2.172, 9.337], [1.915, 9.951, 9.469], [6.724, 6.075, 7.44], [6.694, 6.249, 9.04], [8.64, 4.092, 11.775], [3.476, 3.937, 9.961], [8.749, 4.559, 10.208], [9.876, 7.841, 5.501], [8.093, 5.905, 5.338], [5.662, 7.9, 12.148], [2.8, 4.302, 5.267], [1.184, 4.244, 7.34], [7.168, 7.978, 12.829], [6.506, 1.385, 10.666], [1.618, 6.21, 9.065], [1.993, 2.004, 9.111], [7.9, 2.358, 13.729], [4.722, 4.038, 8.943], [5.652, 5.161, 9.614], [3.598, 0.368, 7.552], [8.024, 10.09, 8.296], [2.28, 6.649, 10.494], [3.804, 7.239, 10.34], [4.524, 2.376, 5.862], [1.084, 0.961, 5.631], [5.212, 10.276, 5.546], [9.383, 9.387, 5.742], [8.955, 10.051, 11.194], [1.015, 6.7, 14.51], [4.963, 9.753, 10.588], [1.238, 4.073, 5.728], [2.177, 0.593, 8.341], [4.113, 4.438, 7.52], [3.51, 2.155, 14.136], [6.049, 7.687, 5.532], [2.561, 10.226, 12.069], [2.629, 0.649, 5.15], [8.374, 9.555, 9.766], [5.078, 2.398, 13.677], [6.734, 9.429, 7.532], [9.28, 9.691, 7.348], [1.032, 0.646, 7.218], [7.93, 3.428, 9.456], [3.896, 1.603, 10.772], [7.849, 6.56, 12.526], [10.432, 10.447, 5.049], [4.257, 4.004, 5.962], [0.079, 4.039, 13.474], [1.01, 2.997, 16.089], [1.557, 9.528, 11.015], [1.529, 7.924, 11.105], [0.467, 5.274, 8.36], [5.142, 0.732, 11.198], [8.046, 9.257, 12.289], [10.517, 9.768, 11.437], [6.55, 6.152, 5.845], [5.788, 10.198, 22.865], [8.253, 8.778, 21.522], [3.238, 10.321, 22.978], [3.988, 1.279, 17.64], [3.785, 6.637, 15.894], [0.475, 1.64, 20.954], [2.764, 7.086, 17.518], [10.761, 10.349, 23.021], [10.089, 1.775, 22.668], [5.706, 8.656, 20.784], [0.559, 8.647, 21.042], [10.156, 0.781, 16.926], [9.856, 5.112, 22.535], [2.41, 4.676, 14.265], [1.997, 0.688, 15.737], [10.034, 3.0, 18.744], [7.162, 1.876, 17.437], [0.523, 5.119, 20.895], [3.349, 6.979, 22.906], [8.278, 4.927, 21.351], [5.689, 1.92, 18.836], [0.853, 3.438, 22.815], [8.722, 6.804, 22.996], [7.009, 10.383, 21.295], [6.444, 10.416, 19.125], [6.949, 3.455, 19.416], [5.704, 5.419, 20.891], [3.213, 10.556, 13.972], [5.817, 1.722, 21.059], [5.604, 8.436, 18.778], [4.492, 8.661, 22.416], [2.182, 3.434, 21.289], [9.566, 2.334, 12.781], [3.005, 8.688, 21.002], [1.894, 10.384, 21.372], [5.761, 2.51, 15.166], [4.544, 1.475, 22.669], [8.294, 10.301, 17.61], [9.317, 6.19, 15.689], [9.915, 8.454, 22.573], [0.662, 6.864, 22.877], [6.677, 8.67, 17.068], [3.083, 5.226, 21.061], [10.468, 1.253, 14.23], [6.07, 2.165, 23.677], [5.78, 5.165, 18.882], [8.732, 3.254, 15.974], [8.94, 3.384, 23.377], [7.218, 6.753, 21.478], [0.769, 4.855, 18.854], [8.328, 1.294, 21.947], [2.041, 3.434, 19.271], [4.612, 5.362, 22.57], [8.312, 6.825, 17.274], [1.544, 8.601, 16.88], [1.472, 10.775, 19.163], [4.518, 6.675, 18.558], [3.769, 3.439, 22.74], [9.01, 0.422, 19.322], [9.366, 5.455, 18.293], [1.743, 6.652, 19.233], [5.841, 7.191, 22.853], [3.022, 1.57, 21.148], [1.976, 6.888, 21.308], [8.35, 3.637, 17.882], [7.117, 6.998, 19.254], [6.301, 4.717, 23.357], [4.698, 3.643, 18.203], [2.497, 10.334, 17.569], [7.548, 0.205, 15.621], [0.401, 4.916, 15.307], [7.13, 3.232, 22.437], [7.348, 4.709, 13.473], [3.785, 8.984, 18.112], [4.68, 9.863, 15.062], [1.53, 5.416, 16.996], [3.123, 6.792, 13.948], [1.688, 2.834, 11.662], [7.474, 2.009, 15.482], [5.207, 0.903, 12.854], [6.324, 9.408, 15.42], [9.249, 8.584, 17.381], [10.488, 1.344, 19.222], [10.742, 8.535, 15.145], [1.689, 4.25, 12.698], [2.147, 5.57, 11.678], [8.991, 1.157, 11.334], [5.478, 3.694, 12.806], [2.145, 8.916, 14.29], [6.94, 8.159, 14.409], [6.986, 5.198, 17.261], [3.432, 3.083, 16.374]]}, "run_times": ["melt and quench of 2 cells with the learned potential PET-MAD, 64 runs (164 atoms): 3,528 to 5,524 s each on 4 vCPUs (AMD EPYC).", "r²SCAN relaxation, 128 runs (164 atoms): 132 to 892 s each on 16 vCPUs (AMD EPYC, Intel Xeon).", "HSE06 single point, 4 runs (164 atoms): 434 to 742 s each on 16 vCPUs (AMD EPYC, Intel Xeon)."]}